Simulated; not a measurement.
{"formula": "Sr2Ag3Al", "space_group": "Cm", "property": "electric field gradients and quadrupole couplings", "method": {"name": "r²SCAN", "program": "dft", "known_error": "In our tests on 74 crystals, 83 quadrupole couplings of various elements lay typically 10% from the measured ones, and within 25% four times in five, though small ones can be far off."}, "notes": ["The gradients are for atoms at rest. Vzz is the tensor's principal value of largest size. A coupling is the size of eQVzz/h, for the isotope's tabulated quadrupole moment Q (Stone, IAEA, INDC(NDS)-0833, 2021). A site's number counts its element's sites in the structure's order."], "caution": "Some of these results are doubtful; see the notes after them.", "values": {"sites": {"Sr1": {"Vzz_1e21_V_per_m2": 1.77, "asymmetry": 0.4, "isotope": "87Sr", "quadrupole_coupling_size_MHz": 13.0, "highest_NQR_line_MHz": 2.15}, "Sr2": {"Vzz_1e21_V_per_m2": 2.0, "asymmetry": 0.54, "isotope": "87Sr", "quadrupole_coupling_size_MHz": 14.7, "highest_NQR_line_MHz": 2.39}, "Ag1": {"Vzz_1e21_V_per_m2": -9.76, "asymmetry": 0.74}, "Ag2": {"Vzz_1e21_V_per_m2": -5.38, "asymmetry": 0.89}, "Ag3": {"Vzz_1e21_V_per_m2": 4.99, "asymmetry": 0.98}, "Al": {"Vzz_1e21_V_per_m2": 1.21, "asymmetry": 0.64, "Vzz_axis": "at 80° to its shortest bond (to Ag)", "isotope": "27Al", "quadrupole_coupling_size_MHz": 4.29, "highest_NQR_line_MHz": 1.2}}}, "structure": {"cell": {"a": 11.052, "b": 4.834, "c": 7.824, "beta": 133.27}, "sites": [["Sr", "2a", 0, 0, 0], ["Sr", "2a", 0.1042, 0, 0.6074], ["Ag", "2a", 0.3757, 0, 0.564], ["Ag", "2a", 0.4041, 0, 0.205], ["Ag", "2a", 0.7127, 0, 0.0377], ["Al", "2a", 0.7243, 0, 0.4046]], "relaxed_in": "r²SCAN", "starting_structure": "a calculated one from the Alexandria database"}, "ground_state": {"method": "r²SCAN", "program": "dft", "energy_above_hull_meV_per_atom": 25, "magnetic_order": "none"}, "notes_on_the_results": {"notes": ["By Löwdin's projections, Al's p orbital along the axis of Vzz holds 0.83 electrons, and the two across it 0.90 each on average. These counts move charge from anions to cations, so they compare only between sites with like neighbours, and to about 0.03 electron. In our tests an imbalance of under 0.2 electron followed the gradient poorly.", "At Sr1, Sr2, Ag1, Ag2 and Ag3, a coarser mesh of k-points may change the gradient by up to a quarter, or by 0.04 × 10²¹ V/m² where it is small.", "Where the asymmetry is near 1, Vzz's sign and axis say little."]}, "run_times": {"this_property": ["r²SCAN single point with electric field gradients, 2 runs (6 atoms): 23 s (1,296 k-points) and 39 s (2,688 k-points) on 16 vCPUs (AMD EPYC).", "r²SCAN single point (6 atoms, 576 k-points): 46 s on 4 vCPUs (AMD EPYC).", "Together these used 20 vCPU-minutes."]}}